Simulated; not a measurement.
{"property": "binding energies and charge levels of a defect pair", "host": "monoclinic ZrO₂", "formula": "ZrO2", "space_group": "P2_1/c", "defect": "Mg on a site of Zr next to Nb on a site of Zr", "symbol": "Mg_Zr–Nb_Zr", "method": "The defects' values and the gaps are calculated by DFT, and not measured. The main ones are the hybrid HSE06's, with PBE0's and r²SCAN's beside them where those were obtained. The program is the DFT code, a plane-wave PAW code, at 420 eV, with one mean-value k-point in each supercell. In every functional the cell is held at r²SCAN's lattice, and the host's sites and the distances between them are r²SCAN's. At each charge r²SCAN relaxed many starts in the small cell (sites, bonds made or broken, spins and random moves), and the best of those in the main cell. HSE06 then relaxed the best few at the charges that might be stable, with further starts where a carrier might settle on one atom. PBE0, whose gap is wider, relaxed HSE06's lowest states again. Charged cells have Kumagai and Oba's correction (Phys. Rev. B 89, 195205), by our own code, with the static permittivity. Band edges are the perfect crystal's in the same functional, a hybrid's from a coarse mesh plus r²SCAN's change to a fine one, and they aren't shifted to the measured gap. As a check of the size, r²SCAN's lowest structures were relaxed again in the large cell. There is no spin–orbit coupling, dispersion term or vibrational energy. Each run's spin is collinear and fixed. Open shells with no net spin were tried only on dangling bonds in a covalent crystal, or where some moments had turned over by themselves. Holes on separate anions were mostly tried only with parallel spins, so their net spin is undecided.", "known_error": "Against 60 measured levels of pairs, most of them in Si and none a deep one in an oxide, this method's HSE06 missed by 0.09 eV on average and by at most 0.42, so close levels or spins may be in the wrong order, and 14 of the 60 came out metastable or at or beyond a band's edge. Against 18 measured binding energies HSE06 missed by 0.21 eV on average and by at most 0.74, nearly always binding too strongly. Other functionals' values weren't checked against measurements. Levels in wide-gap oxides and nitrides are probably less sure, since they move with the share of exact exchange. The large cell moved about 95% of r²SCAN's levels and bindings by 0.09 eV or less, though it tends to move a layered host's further. Searching 61 defects again, with three times the random moves, found a lower state in HSE06 for 5 of them, by 0.2 to 0.5 eV, and at 7 of 183 stable charges.", "definitions": "The two parts are nearest neighbours of their kinds of site, and an interstitial lies beside its partner or on an atom beside it. A binding energy is the separate parts' energy less the pair's, so it's positive where they attract. At a fixed charge the parts share it in the cheapest way that their counted states allow, which may leave a hole (h⁺) or an electron (e⁻) to the crystal. At a given Fermi level each has its own stable charge, and electrons come and go at that level. A neutral defect is the lowest of its neutral state and its charged ones with their carriers given to the crystal, at the band's edge or self-trapped. Each charge has the lowest sites, shape and spin that were found for it, so a level may join states on unlike sites. Levels are thermodynamic. Stable charges, structures and unlabelled values are HSE06's. A level at or just beyond an edge is of a localised state, and may lie inside the real gap, above all where HSE06's is too narrow. Another functional's values are for the same charges, from its own valence band, and may lie outside its own gap. They're left out where no such state was obtained in it, or its lowest isn't counted. A state isn't counted if a carrier has over 30% of its weight spread on the far half of the atoms, so shallow, hydrogen-like levels are missing, and such a donor or acceptor shows as charged across the gap. Nor is one in which the host breaks down at an extreme charge, by joining its anions with more holes than the parts bring or by further atoms leaving their sites, though most that have a milder charge's shape do count, as do most pairs with v_O at +2. Such states weren't searched in full. A state's energy is its cell's less the perfect cell's, with its electrons exchanged at the valence band's top and no reservoir for its atoms. Its nearest atoms are in Å from its middle. An atom's moment is the spin in its share of the cell, which can be a neighbour's dangling bond's. A small v is a vacancy.", "notes_with_values_in_HSE06_unless_they_name_another_method": ["Some of these results are doubtful; see the notes after them."], "band_gap_eV": {"HSE06": 5.21, "PBE0": 5.97, "r2SCAN": 4.16}, "binding_energies": {"at_fixed_charge": [{"reaction": "Mg_Zr(+1) + Nb_Zr(+1) → Mg_Zr–Nb_Zr(+2)", "binding_eV": {"HSE06": 0.01, "PBE0": 0.01}}, {"reaction": "Mg_Zr(0) + Nb_Zr(+1) → Mg_Zr–Nb_Zr(+1)", "binding_eV": {"HSE06": 0.13, "PBE0": 0.13, "r2SCAN": 0.13, "r2SCAN_in_the_large_cell": 0.14}}, {"reaction": "Mg_Zr(-2) + Nb_Zr(+1) → Mg_Zr–Nb_Zr(-1)", "binding_eV": {"HSE06": 0.55, "PBE0": 0.55, "r2SCAN": 0.53, "r2SCAN_in_the_large_cell": 0.52}}, {"reaction": "Mg_Zr(-2) + Nb_Zr(0) → Mg_Zr–Nb_Zr(-2)", "binding_eV": {"HSE06": 0.1, "PBE0": 0.1, "r2SCAN": 0.11, "r2SCAN_in_the_large_cell": 0.1}}, {"reaction": "Mg_Zr(-2) + Nb_Zr(-1) → Mg_Zr–Nb_Zr(-3)", "binding_eV": {"HSE06": -0.3, "PBE0": -0.3, "r2SCAN": -0.27, "r2SCAN_in_the_large_cell": -0.3}}], "by_fermi_level_in_HSE06": [{"fermi_level": "the host's own trapped hole's", "reaction": "Mg_Zr(+2) + Nb_Zr(+1) + e⁻ → Mg_Zr–Nb_Zr(+2)", "doubt": "Undecided, since in HSE06 it would move by -0.6 eV with the rearranged states that aren't counted.", "binding_eV": {"HSE06": -0.05}}, {"fermi_level": "mid-gap", "reaction": "Mg_Zr(-2) + Nb_Zr(+1) → Mg_Zr–Nb_Zr(-1)", "binding_eV": {"HSE06": 0.55}}, {"fermi_level": "the conduction band's bottom", "reaction": "Mg_Zr(-2) + Nb_Zr(-1) → Mg_Zr–Nb_Zr(-3)", "binding_eV": {"HSE06": -0.3}}], "between_neutral_defects_in_HSE06": {"binding_eV": {"HSE06": 2.48}, "with_their_carriers_in_the_crystal": []}, "further_apart_in_r2SCAN": {"charge": -1, "about": "Some pairings beyond nearest neighbours, on the nearest pair's kinds of site, each relaxed once at its spin, with no search. A negative energy means that it's bound more strongly.", "pairings": [{"sites_apart_Å": 4.56, "energy_above_the_nearest_pair_eV": {"r2SCAN": 0.24}}]}}, "stable_charges_in_HSE06": [2, 1, -1, -2, -3], "charge_transition_levels": [{"transition": "(+2/+1)", "above_valence_band_eV": {"HSE06": 0.54, "PBE0": 0.92}, "below_conduction_band_in_HSE06_eV": 4.67}, {"transition": "(+1/-1)", "above_valence_band_eV": {"HSE06": 1.15, "PBE0": 1.53, "r2SCAN": 0.36, "r2SCAN_in_the_large_cell": 0.38}, "below_conduction_band_in_HSE06_eV": 4.06}, {"transition": "(-1/-2)", "above_valence_band_eV": {"HSE06": 4.24, "PBE0": 4.63, "r2SCAN": 3.65, "r2SCAN_in_the_large_cell": 3.65}, "below_conduction_band_in_HSE06_eV": 0.96}, {"transition": "(-2/-3)", "above_valence_band_eV": {"HSE06": 4.83, "PBE0": 5.22, "r2SCAN": 4.1, "r2SCAN_in_the_large_cell": 4.11}, "below_conduction_band_in_HSE06_eV": 0.38}], "levels_of_metastable_charges_between": [{"transition": "(+1/0)", "above_valence_band_eV": {"HSE06": 1.44, "r2SCAN": 0.53}, "below_conduction_band_in_HSE06_eV": 3.76}, {"transition": "(0/-1)", "above_valence_band_eV": {"HSE06": 0.85, "r2SCAN": 0.2}, "below_conduction_band_in_HSE06_eV": 4.36}], "parts_alone": {"Mg_Zr": {"stable_charges_in_HSE06": [2, 1, 0, -2], "charge_transition_levels": [{"transition": "(+2/+1)", "above_valence_band_eV": {"HSE06": 0.23, "PBE0": 0.61}, "below_conduction_band_in_HSE06_eV": 4.98}, {"transition": "(+1/0)", "above_valence_band_eV": {"HSE06": 0.66, "PBE0": 1.04}, "below_conduction_band_in_HSE06_eV": 4.55}, {"transition": "(0/-2)", "above_valence_band_eV": {"HSE06": 1.36, "PBE0": 1.74, "r2SCAN": 0.57, "r2SCAN_in_the_large_cell": 0.57}, "below_conduction_band_in_HSE06_eV": 3.85}], "levels_of_metastable_charges_between": [{"transition": "(0/-1)", "above_valence_band_eV": {"HSE06": 1.71, "PBE0": 2.09, "r2SCAN": 0.77, "r2SCAN_in_the_large_cell": 0.79}, "below_conduction_band_in_HSE06_eV": 3.5}, {"transition": "(-1/-2)", "above_valence_band_eV": {"HSE06": 1.0, "PBE0": 1.39, "r2SCAN": 0.36, "r2SCAN_in_the_large_cell": 0.35}, "below_conduction_band_in_HSE06_eV": 4.2}]}, "Nb_Zr": {"stable_charges_in_HSE06": [1, 0, -1], "charge_transition_levels": [{"transition": "(+1/0)", "above_valence_band_eV": {"HSE06": 3.79, "PBE0": 4.17, "r2SCAN": 3.23, "r2SCAN_in_the_large_cell": 3.22}, "below_conduction_band_in_HSE06_eV": 1.42}, {"transition": "(0/-1)", "above_valence_band_eV": {"HSE06": 4.43, "PBE0": 4.82, "r2SCAN": 3.72, "r2SCAN_in_the_large_cell": 3.72}, "below_conduction_band_in_HSE06_eV": 0.77}]}}, "states": [{"method": "HSE06", "charge": 2, "stable_for_fermi_levels_eV": [0.0, 0.54], "net_spin_μB": 1, "structure": "One Mg lies on a 7-fold site of Zr, with 7 O at 2.03 to 2.42 Å. One Nb lies on a 7-fold site of Zr, with 6 O at 1.90 to 2.23 Å. Those two atoms are 3.70 Å apart. Of the host's other atoms, these have drawn together: O–O from 2.80 to 1.43 Å. Its largest moments, in μB, are 0.77 on O and 0.14 on O.", "energy_eV": {"HSE06": 1899.886}, "of_which_Kumagai_Oba_correction_eV": 0.012, "nearest_atoms": ["Mg 0.28 1.20 -1.38", "Nb -0.28 -1.20 1.38", "O -1.86 -2.07 0.78", "O 0.98 -0.15 0.34", "O 0.29 -2.58 2.62", "O -1.47 0.25 1.89", "O 0.82 2.51 0.07", "O -1.15 -0.24 -1.54", "O -1.53 2.15 -1.76", "O 1.22 2.60 -2.62", "O 1.59 -0.13 -2.41", "O 0.75 -0.14 2.93", "O 0.70 -2.71 0.05", "O -1.05 -0.07 -2.96"], "next_state_found": {"method": "HSE06", "higher_by_eV": {"HSE06": 0.98}, "net_spin_μB": 1, "structure": "One Nb lies on a 7-fold site of Zr, with 7 O at 1.85 to 2.37 Å. One Mg lies 0.32 Å from a 7-fold site of Zr, with 6 O at 1.97 to 2.18 Å. Those two atoms are 3.38 Å apart. Of the host's other atoms, these have drawn together: O–O from 2.97 to 1.46 Å. Its largest moments, in μB, are 0.89 on O."}}, {"method": "HSE06", "charge": 1, "stable_for_fermi_levels_eV": [0.54, 1.15], "net_spin_μB": 0, "structure": "One Mg lies on a 7-fold site of Zr, with 7 O at 2.06 to 2.34 Å. One Nb lies on a 7-fold site of Zr, with 7 O at 1.91 to 2.30 Å. Those two atoms are 3.23 Å apart. Of the host's other atoms, these have drawn together: O–O from 2.80 to 1.46 Å. Of the host's other atoms, these have drawn apart: O–Zr from 2.16 to 3.05 Å.", "energy_eV": {"HSE06": 1900.425}, "of_which_Kumagai_Oba_correction_eV": -0.071, "nearest_atoms": ["Mg -1.09 -1.17 -0.21", "Nb 1.09 1.17 0.21", "O 2.26 -0.17 -0.48", "O 2.68 2.33 0.53", "O -0.37 0.19 1.16", "O -2.32 -2.83 -0.30", "O -2.87 -0.19 -0.58", "O 0.44 2.64 -1.09", "O 1.85 0.53 2.04", "O 0.02 0.21 -1.41", "O 0.38 -2.51 -1.25", "O -2.24 -2.46 -1.71", "O 0.00 2.77 1.45", "O -0.14 -2.47 1.49"], "next_state_found": {"method": "HSE06", "higher_by_eV": {"HSE06": 0.09}, "net_spin_μB": 0, "structure": "One Nb lies on a 7-fold site of Zr, with 7 O at 1.91 to 2.33 Å. One Mg lies on a 7-fold site of Zr, with 7 O at 2.05 to 2.44 Å. Those two atoms are 3.51 Å apart. Of the host's other atoms, these have drawn together: O–O from 2.80 to 1.46 Å. Of the host's other atoms, these have drawn apart: Zr–O from 2.16 to 3.01 Å."}}, {"method": "HSE06", "charge": 0, "stable_for_fermi_levels_eV": null, "net_spin_μB": 1, "structure": "One Mg lies on a 7-fold site of Zr, with 7 O at 2.10 to 2.56 Å. One Nb lies on a 7-fold site of Zr, with 7 O at 1.84 to 2.35 Å. Those two atoms are 3.78 Å apart. Its largest moments, in μB, are 0.87 on O.", "energy_eV": {"HSE06": 1901.869}, "of_which_Kumagai_Oba_correction_eV": 0}, {"method": "HSE06", "charge": -1, "stable_for_fermi_levels_eV": [1.15, 4.24], "net_spin_μB": 0, "structure": "One Mg lies on a 7-fold site of Zr, with 7 O at 2.09 to 2.48 Å. One Nb lies on a 7-fold site of Zr, with 7 O at 1.83 to 2.36 Å. Those two atoms are 3.81 Å apart.", "energy_eV": {"HSE06": 1902.719}, "of_which_Kumagai_Oba_correction_eV": 0.205, "nearest_atoms": ["Mg 1.42 -1.25 -0.23", "Nb -1.42 1.25 0.23", "O -0.33 -0.06 -0.45", "O 0.16 2.41 0.54", "O -2.10 2.71 -1.07", "O -2.95 0.24 1.17", "O -0.74 0.68 2.10", "O 0.26 -2.79 0.59", "O 0.65 -1.96 -2.09", "O 2.13 0.20 1.26", "O -2.59 0.26 -1.38", "O 3.05 -2.43 -1.19", "O 2.59 0.31 -1.42", "O -2.57 2.88 1.49", "O 2.68 -2.43 1.56"], "next_state_found": {"method": "HSE06", "higher_by_eV": {"HSE06": 0.02}, "net_spin_μB": 0, "structure": "One Mg lies on a 7-fold site of Zr, with 7 O at 2.05 to 2.50 Å. One Nb lies on a 7-fold site of Zr, with 7 O at 1.87 to 2.30 Å. Those two atoms are 3.20 Å apart."}}, {"method": "HSE06", "charge": -2, "stable_for_fermi_levels_eV": [4.24, 4.83], "net_spin_μB": 1, "structure": "One Mg lies on a 7-fold site of Zr, with 7 O at 2.04 to 2.57 Å. One Nb lies on a 7-fold site of Zr, with 7 O at 1.99 to 2.28 Å. Those two atoms are 3.16 Å apart. Its largest moments, in μB, are 0.75 on Nb.", "energy_eV": {"HSE06": 1906.962}, "of_which_Kumagai_Oba_correction_eV": 0.567, "nearest_atoms": ["Mg 1.18 -0.21 1.03", "Nb -1.18 0.21 -1.03", "O 0.42 -0.96 -0.85", "O -0.55 0.84 0.76", "O -0.03 1.66 -1.82", "O 0.10 -1.78 1.88", "O -2.84 1.30 -0.09", "O -1.87 -1.32 -2.48", "O 2.84 -1.38 0.12", "O 1.96 1.23 2.56", "O -2.33 1.22 -2.70", "O -2.32 -1.37 0.15", "O 2.40 1.35 -0.12", "O 2.50 -1.40 2.88"], "next_state_found": {"method": "HSE06", "higher_by_eV": {"HSE06": 0.04}, "net_spin_μB": 1, "structure": "One Mg lies on a 7-fold site of Zr, with 7 O at 2.04 to 2.47 Å. One Nb lies on a 7-fold site of Zr, with 7 O at 1.98 to 2.28 Å. Those two atoms are 3.43 Å apart. Its largest moments, in μB, are 0.75 on Nb."}}, {"method": "HSE06", "charge": -3, "stable_for_fermi_levels_eV": [4.83, 5.21], "net_spin_μB": 2, "structure": "One Mg lies on a 7-fold site of Zr, with 7 O at 2.02 to 2.60 Å. One Nb lies on a 7-fold site of Zr, with 7 O at 2.07 to 2.30 Å. Those two atoms are 3.18 Å apart. Its largest moments, in μB, are 1.42 on Nb.", "energy_eV": {"HSE06": 1911.792}, "of_which_Kumagai_Oba_correction_eV": 1.08, "nearest_atoms": ["Mg 1.21 -0.19 1.02", "Nb -1.21 0.19 -1.02", "O -0.47 0.91 0.80", "O 0.51 -0.95 -0.83", "O 0.13 -1.77 1.89", "O 0.04 1.73 -1.83", "O -2.88 1.32 -0.03", "O 2.00 1.24 2.58", "O 2.92 -1.38 0.14", "O -1.86 -1.36 -2.53", "O -2.31 -1.41 0.17", "O 2.45 1.36 -0.11", "O -2.35 1.25 -2.71", "O 2.54 -1.40 2.89"], "next_state_found": {"method": "HSE06", "higher_by_eV": {"HSE06": 0.04}, "net_spin_μB": 2, "structure": "One Mg lies on a 7-fold site of Zr, with 7 O at 2.03 to 2.54 Å. One Nb lies on a 7-fold site of Zr, with 7 O at 2.11 to 2.28 Å. Those two atoms are 3.97 Å apart. Its largest moments, in μB, are 1.45 on Nb."}}, {"method": "HSE06", "charge": -5, "stable_for_fermi_levels_eV": null, "net_spin_μB": 0, "structure": "One Mg lies on a 7-fold site of Zr, with 6 O at 2.00 to 2.33 Å. One Nb lies on a 7-fold site of Zr, with 7 O at 2.12 to 2.31 Å. Those two atoms are 3.25 Å apart.", "energy_eV": {"HSE06": 1923.542}, "of_which_Kumagai_Oba_correction_eV": 2.397}], "search": {"charges_tried": [-5, -4, -3, -2, -1, 0, 1, 2, 3], "r2SCAN_relaxations_in_the_small_cell": 540, "r2SCAN_relaxations_in_the_main_cell": 60, "HSE06_relaxations": 46}, "host_crystal": {"lattice": "relaxed in r²SCAN", "primitive_cell_Å": ["5.1540 0.0000 -0.0098", "0.0000 5.2256 0.0000", "-0.8618 0.0000 5.2606"], "atoms_Å": ["Zr 0.9036 0.2201 1.5249", "Zr 3.3885 5.0055 3.7259", "Zr 3.8195 2.8328 1.0956", "Zr 0.4727 2.3927 4.1552", "O -0.1904 3.8812 2.7459", "O 4.4826 1.3444 2.5049", "O 4.0516 1.2684 5.1352", "O 0.2405 3.9572 0.1156", "O 1.6574 0.8734 3.4432", "O 2.6348 4.3522 1.8076", "O 2.2039 3.4861 4.4379", "O 2.0883 1.7394 0.8129"], "static_permittivity_in_r2SCAN_xx_yy_zz": [22.5, 21.0, 16.8], "supercells": {"small": {"atoms": 72, "nearest_image_Å": 9.6}, "main": {"atoms": 144, "nearest_image_Å": 12.5, "matrix": [[-1, -2, -1], [1, -2, 1], [-2, 1, 1]], "k_point": [0.23, -0.23, 0.208]}, "large": {"atoms": 288, "nearest_image_Å": 16}}}, "notes_on_the_results": {"notes_with_values_in_HSE06_unless_they_name_another_method": ["Mg_Zr–Nb_Zr(+2) has more bonds between the host's anions than at -1, so its further holes may be held by the rearranged host as much as by the defect.", "Mg_Zr–Nb_Zr(+1) has more bonds between the host's anions than at -1, so its further holes may be held by the rearranged host as much as by the defect.", "Mg_Zr–Nb_Zr(+2) has a state in which atoms of the host have joined or left their sites to take the further holes, which isn't counted. It would lie under the less positive charges for a Fermi level below 0.82 eV. The state that is given lies 0.28 eV above it.", "Mg_Zr–Nb_Zr(+3) has a state in which atoms of the host have joined or left their sites to take the further holes, which isn't counted. It would lie under the less positive charges for a Fermi level below 0.83 eV.", "Mg_Zr(+2) has more bonds between the host's anions than at -2, so its further holes may be held by the rearranged host as much as by the defect.", "Mg_Zr(+1) has more bonds between the host's anions than at -2, so its further holes may be held by the rearranged host as much as by the defect.", "Mg_Zr(+1) has a state in which atoms of the host have joined or left their sites to take the further holes, which isn't counted. It would lie under the less positive charges for a Fermi level below 0.91 eV. The state that is given lies 0.25 eV above it.", "Mg_Zr(+2) has a state in which atoms of the host have joined or left their sites to take the further holes, which isn't counted. It would lie under the less positive charges for a Fermi level below 0.95 eV. The state that is given lies 1.01 eV above it.", "Nb_Zr(+3) has a state in which atoms of the host have joined or left their sites to take the further holes, which isn't counted. It would lie under the less positive charges for a Fermi level below 0.44 eV.", "In HSE06 the host traps a hole by itself, 0.17 eV from the band's edge, so a further one that a defect holds no more than 0.05 eV deeper isn't counted."]}, "run_times": ["search of many r²SCAN relaxations, four at a time, in the small cell, 13 runs (72 atoms): 630 to 1,696 s each on 16 vCPUs (AMD EPYC).", "r²SCAN relaxation, in the main cell, 62 runs: 37 to 452 s each on 8 vCPUs (AMD EPYC, Intel Xeon).", "HSE06 band edges, in the primitive cell (12 atoms): 15 s on 32 vCPUs (AMD EPYC).", "r²SCAN band edges, in the primitive cell, 2 runs (12 atoms): 4 to 33 s each on 32 vCPUs (AMD EPYC).", "HSE06 relaxation, in the main cell, 47 runs: 6 to 38 s each on one H100.", "r²SCAN relaxation, in the large cell, 6 runs: 4 to 12 s each on one H100.", "PBE0 relaxation, in the main cell, 6 runs: 5 to 17 s each on one H100.", "PBE0 band edges, in the primitive cell (12 atoms): 13 s on 32 vCPUs (AMD EPYC)."]}